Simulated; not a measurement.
{"formula": "ZrSi", "space_group": "Cmcm", "property": "core-level binding energy in X-ray photoemission", "of": {"line": "Zr 3d5/2"}, "method": {"name": "HSE06 without the valence electrons' spin–orbit coupling, with a core electron lifted to the Fermi level on one atom in a supercell of 48 atoms, and the valence electrons relaxed (ΔSCF)", "program": "dft", "known_error": "In our tests without moments, this calculation in HSE06 put 15 measured lines of elements past Ti too low by 0.4 to 2.8 eV, so only differences between one element's crystals should be set against measurements."}, "notes": ["The energies are the calculation's own, with no measured line to set their scale. In the supercell, the DFT code's search for a lower state of the electrons was off. Satellites, vibrations and surfaces are left out."], "values": {"binding_energy_from_the_fermi_level_eV": 178.15, "counted_from": "the Fermi level"}, "structure": {"cell": {"a": 3.768, "b": 9.945, "c": 3.761}, "sites": [["Zr", "4c", 0, 0.1451, 0.25], ["Si", "4c", 0, 0.4221, 0.25]], "relaxed_in": "r²SCAN", "starting_structure": "a measured one from the Crystallography Open Database"}, "ground_state": {"method": "r²SCAN", "program": "dft", "energy_above_hull_meV_per_atom": 0, "magnetic_order": "none"}, "notes_on_the_results": {"notes": ["The same calculation in plain r²SCAN gives 179.46 eV. Part of that difference is the core's own, and alike in all of the element's crystals."]}, "run_times": {"this_property": ["HSE06 single point (4 atoms, 384 k-points): 51 s on 16 vCPUs (AMD EPYC).", "HSE06 ΔSCF core-level binding energy from a ground state and a spin-polarised core-hole run (48 atoms, 32 k-points): 13 min on 32 vCPUs (AMD EPYC).", "r²SCAN single point (4 atoms, 384 k-points): 5 s on 4 vCPUs (AMD EPYC).", "r²SCAN ΔSCF core-level binding energy from a ground state and a spin-polarised core-hole run (48 atoms, 32 k-points): 85 s on 16 vCPUs (AMD EPYC).", "Together these used 7.8 vCPU-hours."]}}